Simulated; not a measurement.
{"formula": "CsAg2AuS2", "space_group": "C2/m", "property": "electric field gradients and quadrupole couplings", "method": {"name": "r²SCAN+rVV10", "program": "dft", "known_error": "These runs use's own PAW data, which differ from the ground state's."}, "notes": ["The gradients are for atoms at rest. Vzz is the tensor's principal value of largest size. A coupling is the size of eQVzz/h, for the isotope's tabulated quadrupole moment Q (Stone, IAEA, INDC(NDS)-0833, 2021).", "Spin–orbit coupling is left out, which can move the gradients at and beside Au. In our tests it moved some heavy elements' by next to nothing, and Bi's in Bi₂Se₃ by over half.", "The remaining notes are on the crystal's structure and ground state.", "r²SCAN+rVV10 puts Cu's and Ag's filled d levels too high, so such a compound's gap is typically 0.6 to 1.1 eV too narrow, and can close."], "caution": "Some of these results are doubtful; see the notes after them.", "structure": {"cell": {"a": 10.511, "b": 5.871, "c": 5.5, "beta": 92.16}, "sites": [["Cs", "2a", 0, 0, 0], ["Ag", "4f", 0.25, 0.25, 0.5], ["Au", "2d", 0, 0.5, 0.5], ["S", "4i", 0.3353, 0, 0.2043]], "relaxed_in": "r²SCAN+rVV10", "starting_structure": "a calculated one from the Open Quantum Materials Database"}, "values": {"sites": {"Cs": {"Vzz_1e21_V_per_m2": 6.76, "asymmetry": 0.43, "isotope": "133Cs", "quadrupole_coupling_size_MHz": 0.561, "highest_NQR_line_MHz": 0.118}, "Ag": {"Vzz_1e21_V_per_m2": -19.4, "asymmetry": 0.13}, "Au": {"Vzz_1e21_V_per_m2": -49.5, "asymmetry": 0.08, "Vzz_axis": "towards a neighbouring S", "isotope": "197Au", "quadrupole_coupling_size_MHz": 655, "highest_NQR_line_MHz": 328}, "S": {"Vzz_1e21_V_per_m2": 4.45, "asymmetry": 0.83, "isotope": "33S", "quadrupole_coupling_size_MHz": 7.47, "highest_NQR_line_MHz": 4.14}}}, "ground_state": {"method": "r²SCAN+rVV10", "program": "dft", "energy_above_hull_meV_per_atom": 5, "magnetic_order": "none"}, "notes_on_the_results": {"notes": ["By Löwdin's projections in the DFT code, Au's d orbitals hold 9.67 electrons, and dxy + dx²−y² − (dxz + dyz)/2 − dz² is +0.24, with z along the axis of Vzz. These counts move charge from anions to cations, so they compare only between sites with like neighbours, and to about 0.03 electron. A positive imbalance makes Vzz more positive, but uneven p orbitals, which aren't counted, often outweigh it.", "The gradient at Au is less sure than the known error says. Those of linear gold(I) were 11 to 38% too small, and those of square-planar gold(III) up to 1.9 mm/s off, most of all where the measured one is near zero.", "Where the asymmetry is near 1, Vzz's sign and axis say little."]}, "run_times": {"this_property": ["r²SCAN+rVV10 single point with electric field gradients (6 atoms, 240 k-points): 25 s on 4 vCPUs (Intel Xeon).", "r²SCAN+rVV10 single point (6 atoms, 240 k-points): 29 s on 4 vCPUs (Intel Xeon).", "Together these used 3.6 vCPU-minutes."]}}